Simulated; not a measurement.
{"formula": "Mn2VTe4", "space_group": "C2/m", "property": "band gap", "method": {"name": "HSE06, without phonons or spin–orbit coupling", "program": "dft", "known_error": "In our tests HSE06 left no gap in two magnets that are measured to have one of about 1 eV or more."}, "notes": ["The calculation keeps the crystal's symmetry, so it could miss a gap that needs orbitals or charges to order, or atoms to pair.", "The remaining notes are on the crystal's structure and ground state.", "r²SCAN can give a metal moments that are too large, or that the real one lacks, and can choose the wrong order."], "structure": {"cell": {"a": 14.124, "b": 4.079, "c": 7.034, "beta": 118.29}, "sites": [["Mn", "4i", 0.2625, 0, 0.2828], ["V", "2a", 0, 0, 0], ["Te", "4i", 0.1128, 0, 0.4477], ["Te", "4i", 0.3694, 0, 0.0254]], "relaxed_in": "r²SCAN", "starting_structure": "a calculated one from the Alexandria database"}, "values": {"band_gap_eV": 0.0}, "ground_state": {"method": "r²SCAN", "program": "dft", "energy_above_hull_meV_per_atom": 49, "band_gap_eV": 0.0, "band_gap_with_spin_orbit_eV": 0.0, "magnetic_order": "ferromagnetic"}, "notes_on_the_results": {"notes": ["It isn't counted as a half-metal in HSE06: the minority spin has a gap of 0.80 eV, but the Fermi level lies at or beyond its lower edge."]}, "run_times": {"this_property": ["HSE06 single point with band energies, 2 runs (7 atoms, 108 k-points, bands at 11 k-points, spin-polarised): 63 to 77 s each on 16 vCPUs (AMD EPYC).", "PBEsol+U single point, 2 runs (7 atoms, 16 k-points, spin-polarised): 6 to 7 s each on 4 vCPUs (AMD EPYC).", "PBEsol+U search for the lowest filling of the orbitals (7 atoms, 16 k-points, spin-polarised, light settings): 7 s on 4 vCPUs (AMD EPYC).", "Together these used 39 vCPU-minutes."]}}